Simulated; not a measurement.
{"molecule": "TaCl4(OSiMe3)", "what": "How tetrachloro(trimethylsiloxo)tantalum ionises, takes up an electron and breaks into ions, in the gas", "formula": "C3H9Cl4OSiTa", "ligands": {"OSiMe3": "trimethylsiloxo"}, "about": "Each species is calculated as one molecule in vacuum, in its lowest form found. Molecules are chosen to fill series, and some have never been made.", "series": ["The ions of TaCl4X, in the gas", "Ions by the loss of Cl from TaCl4X, in the gas", "Ions by the loss of X from TaCl4X, in the gas"], "method": {"program": "PySCF 2.15.1, with density fitting. Our own code converges most of its orbitals, by direct minimisation, moves the atoms, and does some of its sums in a faster order.", "structures": "Relaxed in ωB97X-D3(BJ) and def2-TZVP (def2-SVP on C and H past 12 atoms), with core potentials beyond Kr, and with diffuse s and p functions for an anion. Differences of its forces gave the harmonic vibrations. Hirshfeld's charges and spins rest on spherical, spin-restricted Hartree–Fock atoms in their ground configurations, with fractional fillings.", "search": "A neutral's shapes, conformers and spins were searched with the learned potential OrbMol-v2, and then with DFT. Each ion was relaxed in its likely spins, first in def2-SVP, from the neutral's structure, from forms that the potential proposed and, with up to 8 atoms, from stretched and bent ones. It's the lowest form that any start reached, even if its bonds changed. Other isomers weren't searched for, and may lie lower. For TaCl4(OSiMe3)⁺, a low form with other bonds that the search had passed over was then tried in ωB97M-V. Whatever its spin, such a further form is given only if, with the shared terms, it's over 0.05 eV below the first in ωB97M-V, and below it in another functional too.", "energies": "Differences of single points on those structures, with all electrons and scalar relativity (X2C), in x2c-TZVPPall with diffuse s, p and d functions (on H, x2c-TZVPall with a diffuse s). Each electronic state is the lowest found in ωB97X-D3(BJ), and the other methods start from it. Open shells are unrestricted, and so is a singlet where that was found to lower it. The main method is ωB97M-V, whose VV10 term is added after convergence, and B2GP-PLYP is a double hybrid. Each species has the spin that is lowest in ωB97M-V, unless all three other functionals put another lower. PBE0, and r²SCAN more so, tend to spread a hole or an extra electron too widely, which makes such ions too stable. An anion counts only if it holds its electron, in ωB97M-V and at its own structure, since the energy of one that doesn't depends on the basis.", "shared_terms": "Every method's value includes the same spin–orbit shift, from two-component X2C with Boettger's screening, in a split-valence basis, with 30% exact and 70% non-collinear Slater exchange, whose spin part is scaled where a transition metal's spin would otherwise change. In tests that scaling itself lowered a state by up to 0.14 eV (2% of an ionisation energy), and which states had it isn't recorded. The shift can also miss much of a degenerate level's lowering, which matters most in small radicals of heavy metals. Adiabatic values and thresholds are for 0 K, with the same unscaled zero-point energies. Vertical ones have none. An affinity is positive where the anion lies below the neutral.", "neutrals_whose_search_was_refined_in_PBE0-D3(BJ)_in_dft": ["TaCl4(OSiMe3)", "TaCl4", "OSiMe3"]}, "checks_against_measurements": ["On 24 measured vertical ionisation energies of transition metals' compounds (d⁰ and d¹⁰ halides and oxides, metallocenes and two carbonyls), ωB97M-V is off by a mean of 0.22 eV (2.3%), which passes the limit of 5% that was set beforehand, as do its trends. It had no case like this one, so this counts as unchecked.", "On 23 measured adiabatic ionisation energies of transition metals' compounds (small oxides, carbonyls, Cp compounds and three monofluorides), ωB97M-V is off by a mean of 0.22 eV (2.9%), which passes the limit of 5% that was set beforehand, as do its trends. It had no case like this one, so this counts as unchecked.", "On 36 measured adiabatic electron affinities of transition metals' compounds (mostly oxides and carbonyls, with only two halides), ωB97M-V is off by a mean of 0.20 eV (9.8%), which passes the limit of 12% that was set beforehand, as do its trends. It had no case like this one, so this counts as unchecked.", "On 14 measured vertical detachment energies (two thirds of them of metal halides' closed-shell anions), ωB97M-V is off by a mean of 0.13 eV (2.7%), but that is too few to judge. It gave no value for 1 more. Its mean signed error is -2.0%, and its largest is 0.22 eV. Its differences between related molecules are 17% off, and 5 of the 5 that are clearly not zero have the right sign. The other methods' mean errors are PBE0-D3(BJ) 11.1% on 14, r²SCAN-D4 15.0% on 14, B2GP-PLYP-D3(BJ) 5.4% on 14, CCSD(T) 1.2% on 14.", "On 16 measured thresholds of dissociative ionisation (of halomethanes, three hydrides and three carbonyls), ωB97M-V is off by a mean of 0.25 eV (2.1%), which passes the limit of 3% that was set beforehand, as do its trends. It had no case like this one, so this counts as unchecked.", "Vertical affinities and the other thresholds have no check of their own."], "check_of_the_search": "120 of these molecules, of up to 25 atoms, were drawn at random and calculated again from other starts, with twice the search. Of 63 main-group ones, 59 kept their ionisation energies and adiabatic affinity within 0.05 eV (about 0.5% of an ionisation energy), and in 1 a value changed by over 0.2 eV or only one search found the ion. Of 57 with a transition metal, 54 kept their ionisation energies and adiabatic affinity within 0.05 eV (about 0.5% of an ionisation energy), and in none a value changed by over 0.2 eV or only one search found the ion.", "check_in_a_second_code": "Psi4 1.11 repeated ωB97M-V's single points for 56 small molecules drawn at random, from its own first guess and with no search for the electronic state. Of 99 adiabatic ionisation energies and affinities, 88 agree within 0.02 eV (about 0.2% of an ionisation energy, or 1% of an affinity), and 9 differ by over 0.1 eV. In 8 of those Psi4's total energies are the higher, as they would be if it stopped in a higher state. The median difference is 0.3 meV. ", "doubts": ["Some of these results are doubtful; see the notes after them."], "ionisation": {"vertical_ionisation_energy": {"eV": {"ωB97M-V": 10.68, "PBE0-D3(BJ)": 10.13, "r²SCAN-D4": 9.69, "B2GP-PLYP-D3(BJ)": 10.59}, "agreement": "They agree on its sign, and span 0.99 eV (9% of ωB97M-V's).", "of_which_eV": {"spin–orbit": -0.01}}, "adiabatic_ionisation_energy": {"the_ion_is": "loosely held pieces", "eV": {"ωB97M-V": 9.3, "PBE0-D3(BJ)": 9.21, "r²SCAN-D4": 9.1, "B2GP-PLYP-D3(BJ)": 9.24}, "agreement": "They agree on its sign, and span 0.20 eV (2% of ωB97M-V's).", "of_which_eV": {"zero-point": -0.1, "spin–orbit": 0.0}}, "the_ion's_relaxation_from_the_neutral's_structure_in_ωB97M-V_eV": -1.29, "the_orbital_that_is_emptied_in_ωB97M-V": {"percent_on": {"Cl 3p": 99}, "rms_radius_Å": 2.4, "without_that_electron_it_is_a": "doublet"}, "notes": ["TaCl4(OSiMe3)⁺ has 1 stretched or broken Si–C bond (3.11 Å) and 1 new Cl–Si contact at a bonding distance (2.16 Å). Without the long bond, its pieces are C2H6Cl4OSiTa (Hirshfeld charge +0.91) and CH3 (Hirshfeld charge +0.09).", "A spectrum is unlikely to show the adiabatic value, since that form is so unlike the neutral, and a barrier may lie between them.", "In the search's def2-SVP, the lowest form with the neutral's bonds is a doublet 0.1 eV higher, which may not be a minimum."]}, "attachment": {"vertical_electron_affinity": {"eV": {"ωB97M-V": 1.93, "PBE0-D3(BJ)": 1.74, "r²SCAN-D4": 1.58, "B2GP-PLYP-D3(BJ)": 1.67}, "agreement": "They agree on its sign, and span 0.35 eV (18% of ωB97M-V's).", "of_which_eV": {"spin–orbit": 0.04}}, "adiabatic_electron_affinity": {"eV": {"ωB97M-V": 2.27, "PBE0-D3(BJ)": 2.03, "r²SCAN-D4": 1.9, "B2GP-PLYP-D3(BJ)": 2.01}, "agreement": "They agree on its sign, and span 0.37 eV (16% of ωB97M-V's).", "of_which_eV": {"zero-point": 0.03, "spin–orbit": 0.03}}, "anion's_vertical_detachment_energy": {"eV": {"ωB97M-V": 2.66, "PBE0-D3(BJ)": 2.42, "r²SCAN-D4": 2.24, "B2GP-PLYP-D3(BJ)": 2.36}, "agreement": "They agree on its sign, and span 0.42 eV (16% of ωB97M-V's).", "of_which_eV": {"spin–orbit": 0.05}}, "the_ion's_relaxation_from_the_neutral's_structure_in_ωB97M-V_eV": -0.33, "the_extra_electron's_orbital_in_the_relaxed_anion_in_ωB97M-V": {"percent_on": {"Ta 5d": 69, "Cl 3p": 24, "beyond the free atoms' filled and partly filled shells": 7}, "rms_radius_Å": 1.7, "without_that_electron_it_is_a": "singlet"}}, "breaking": {"a_threshold_is": "The least energy that an electron has to bring, for two parts at rest in their lowest forms. An ion can appear later than that, since no barrier or rate of breaking is calculated, and attachment happens only at the molecule's resonances, which aren't calculated either. A negative threshold means that the step gives out energy. To break a bond into neutrals or an ion pair, an electron usually has to excite the molecule first, which can take several eV more than the energy given. Only the breaks that are listed were calculated, and another, such as one within a ligand or the loss of H2 or HX, may need less.", "breaks": [{"parts": [{"species": "TaCl3(OSiMe3)", "name": "trichloro(trimethylsiloxo)tantalum", "spins": {"TaCl3(OSiMe3)": "doublet", "TaCl3(OSiMe3)⁺": "singlet", "TaCl3(OSiMe3)⁻": "singlet"}, "in_ωB97M-V_eV": {"adiabatic ionisation energy": 6.23, "adiabatic electron affinity": 1.71}}, {"species": "Cl", "name": "chlorine atom", "spins": {"Cl": "doublet", "Cl⁺": "triplet", "Cl⁻": "singlet"}, "in_ωB97M-V_eV": {"adiabatic ionisation energy": 12.99, "adiabatic electron affinity": 3.59}}], "thresholds": [{"bond dissociation energy at 0 K": "TaCl4(OSiMe3) → TaCl3(OSiMe3) + Cl", "eV": {"ωB97M-V": 3.91, "PBE0-D3(BJ)": 4.0, "r²SCAN-D4": 4.1, "B2GP-PLYP-D3(BJ)": 4.09}, "agreement": "They agree on its sign, and span 0.19 eV (5% of ωB97M-V's).", "of_which_eV": {"zero-point": -0.05, "spin–orbit": -0.07}}, {"dissociative ionisation": "e⁻ + TaCl4(OSiMe3) → TaCl3(OSiMe3)⁺ + Cl + 2 e⁻", "eV": {"ωB97M-V": 10.14, "PBE0-D3(BJ)": 10.08, "r²SCAN-D4": 10.11, "B2GP-PLYP-D3(BJ)": 10.1}, "agreement": "They agree on its sign, and span 0.06 eV (1% of ωB97M-V's).", "of_which_eV": {"zero-point": -0.03, "spin–orbit": -0.06}, "dissociation_energy_of_TaCl4(OSiMe3)⁺_into_these_in_ωB97M-V_eV": 0.83}, {"dissociative ionisation": "e⁻ + TaCl4(OSiMe3) → TaCl3(OSiMe3) + Cl⁺ + 2 e⁻", "eV": {"ωB97M-V": 16.89, "PBE0-D3(BJ)": 16.97, "r²SCAN-D4": 17.13, "B2GP-PLYP-D3(BJ)": 16.98}, "agreement": "They agree on its sign, and span 0.24 eV (1% of ωB97M-V's).", "of_which_eV": {"zero-point": -0.05, "spin–orbit": -0.04}, "dissociation_energy_of_TaCl4(OSiMe3)⁺_into_these_in_ωB97M-V_eV": 7.59}, {"dissociative attachment": "e⁻ + TaCl4(OSiMe3) → TaCl3(OSiMe3)⁻ + Cl", "eV": {"ωB97M-V": 2.2, "PBE0-D3(BJ)": 2.54, "r²SCAN-D4": 2.61, "B2GP-PLYP-D3(BJ)": 2.53}, "agreement": "They agree on its sign, and span 0.41 eV (19% of ωB97M-V's).", "of_which_eV": {"zero-point": -0.08, "spin–orbit": -0.12}, "dissociation_energy_of_TaCl4(OSiMe3)⁻_into_these_in_ωB97M-V_eV": 4.47}, {"dissociative attachment": "e⁻ + TaCl4(OSiMe3) → TaCl3(OSiMe3) + Cl⁻", "eV": {"ωB97M-V": 0.32, "PBE0-D3(BJ)": 0.48, "r²SCAN-D4": 0.53, "B2GP-PLYP-D3(BJ)": 0.58}, "agreement": "They agree on its sign, and span 0.26 eV (81% of ωB97M-V's).", "of_which_eV": {"zero-point": -0.05, "spin–orbit": -0.03}, "dissociation_energy_of_TaCl4(OSiMe3)⁻_into_these_in_ωB97M-V_eV": 2.59}, {"ion pair": "e⁻ + TaCl4(OSiMe3) → TaCl3(OSiMe3)⁺ + Cl⁻ + e⁻", "eV": {"ωB97M-V": 6.55, "PBE0-D3(BJ)": 6.57, "r²SCAN-D4": 6.54, "B2GP-PLYP-D3(BJ)": 6.6}, "agreement": "They agree on its sign, and span 0.06 eV (1% of ωB97M-V's).", "of_which_eV": {"zero-point": -0.03, "spin–orbit": -0.02}}]}, {"parts": [{"species": "TaCl4", "name": "tantalum tetrachloride", "spins": {"TaCl4": "doublet", "TaCl4⁺": "singlet", "TaCl4⁻": "triplet"}, "in_ωB97M-V_eV": {"adiabatic ionisation energy": 7.26, "adiabatic electron affinity": 1.92}}, {"species": "OSiMe3", "name": "trimethylsiloxyl radical", "spins": {"OSiMe3": "doublet", "OSiMe3⁺": "singlet", "OSiMe3⁻": "singlet"}, "in_ωB97M-V_eV": {"adiabatic ionisation energy, to OSiMe3⁺ (rearranged)": 5.95, "adiabatic electron affinity": 2.89}, "notes": ["OSiMe3⁺ has 1 stretched or broken Si–C bond (2.78 Å) and 1 new C–O contact at a bonding distance (1.45 Å).", "In the search's def2-SVP, the lowest form with the neutral's bonds is a triplet 3.8 eV higher, which may not be a minimum."]}], "thresholds": [{"bond dissociation energy at 0 K": "TaCl4(OSiMe3) → TaCl4 + OSiMe3", "eV": {"ωB97M-V": 4.84, "PBE0-D3(BJ)": 4.82, "r²SCAN-D4": 4.85, "B2GP-PLYP-D3(BJ)": 5.18}, "agreement": "They agree on its sign, and span 0.36 eV (7% of ωB97M-V's).", "of_which_eV": {"zero-point": -0.09, "spin–orbit": 0.01}}, {"dissociative ionisation": "e⁻ + TaCl4(OSiMe3) → TaCl4⁺ + OSiMe3 + 2 e⁻", "eV": {"ωB97M-V": 12.1, "PBE0-D3(BJ)": 11.96, "r²SCAN-D4": 11.88, "B2GP-PLYP-D3(BJ)": 12.21}, "agreement": "They agree on its sign, and span 0.33 eV (3% of ωB97M-V's).", "of_which_eV": {"zero-point": -0.07, "spin–orbit": 0.02}, "dissociation_energy_of_TaCl4(OSiMe3)⁺_into_these_in_ωB97M-V_eV": 2.8}, {"dissociative ionisation": "e⁻ + TaCl4(OSiMe3) → TaCl4 + OSiMe3⁺ (rearranged) + 2 e⁻", "eV": {"ωB97M-V": 10.79, "PBE0-D3(BJ)": 10.86, "r²SCAN-D4": 11.0, "B2GP-PLYP-D3(BJ)": 11.08}, "agreement": "They agree on its sign, and span 0.29 eV (3% of ωB97M-V's).", "of_which_eV": {"zero-point": 0.01, "spin–orbit": 0.01}, "dissociation_energy_of_TaCl4(OSiMe3)⁺_into_these_in_ωB97M-V_eV": 1.49}, {"dissociative attachment": "e⁻ + TaCl4(OSiMe3) → TaCl4⁻ + OSiMe3", "eV": {"ωB97M-V": 2.92, "PBE0-D3(BJ)": 3.03, "r²SCAN-D4": 3.15, "B2GP-PLYP-D3(BJ)": 3.44}, "agreement": "They agree on its sign, and span 0.52 eV (18% of ωB97M-V's).", "of_which_eV": {"zero-point": -0.12, "spin–orbit": -0.02}, "dissociation_energy_of_TaCl4(OSiMe3)⁻_into_these_in_ωB97M-V_eV": 5.19}, {"dissociative attachment": "e⁻ + TaCl4(OSiMe3) → TaCl4 + OSiMe3⁻", "eV": {"ωB97M-V": 1.95, "PBE0-D3(BJ)": 2.09, "r²SCAN-D4": 2.08, "B2GP-PLYP-D3(BJ)": 2.22}, "agreement": "They agree on its sign, and span 0.27 eV (14% of ωB97M-V's).", "of_which_eV": {"zero-point": -0.12, "spin–orbit": 0.01}, "dissociation_energy_of_TaCl4(OSiMe3)⁻_into_these_in_ωB97M-V_eV": 4.22}, {"ion pair": "e⁻ + TaCl4(OSiMe3) → TaCl4⁻ + OSiMe3⁺ (rearranged) + e⁻", "eV": {"ωB97M-V": 8.87, "PBE0-D3(BJ)": 9.07, "r²SCAN-D4": 9.3, "B2GP-PLYP-D3(BJ)": 9.33}, "agreement": "They agree on its sign, and span 0.46 eV (5% of ωB97M-V's).", "of_which_eV": {"zero-point": -0.03, "spin–orbit": -0.02}}]}], "notes": ["In ωB97M-V the lowest dissociative ionisation here is e⁻ + TaCl4(OSiMe3) → TaCl3(OSiMe3)⁺ + Cl + 2 e⁻, at 10.14 eV. It's the lowest in the other methods too.", "In ωB97M-V the lowest dissociative attachment here is e⁻ + TaCl4(OSiMe3) → TaCl3(OSiMe3) + Cl⁻, at 0.32 eV. It's the lowest in the other methods too."]}, "structures": [{"species": "TaCl4(OSiMe3)", "spin": "singlet", "in_ωB97X-D3(BJ)": {"parts": [{"part": "Ta", "count": 1, "Hirshfeld_charge_e": 0.69}, {"part": "Cl", "count": 1, "distances_Å": {"Ta–Cl": 2.346}, "Hirshfeld_charge_e": -0.18}, {"part": "Cl", "count": 1, "distances_Å": {"Ta–Cl": 2.326}, "Hirshfeld_charge_e": -0.19}, {"part": "Cl", "count": 2, "distances_Å": {"Ta–Cl": 2.301}, "Hirshfeld_charge_e": -0.15}, {"part": "OSiMe3", "count": 1, "distances_Å": {"Ta–O": 1.81}, "Hirshfeld_charge_e": -0.01}], "angles_degrees": {"Cl–Ta–Cl": [88, 89, 132, 171], "Cl–Ta–O": [93, 95, 114]}, "zero_point_energy_eV": 3.31, "atoms_Å": "Ta 0.000 0.000 0.000; Cl -0.311 -2.184 -0.797; Cl 0.018 2.099 1.001; Cl 0.489 -0.923 2.050; Cl -1.989 0.555 -1.014; C 3.838 1.165 -2.301; Si 2.688 -0.273 -2.073; C 3.484 -1.696 -1.189; C 1.838 -0.771 -3.643; O 1.457 0.288 -1.034; H 4.263 1.488 -1.338; H 4.671 0.887 -2.966; H 3.314 2.023 -2.751; H 4.307 -2.112 -1.792; H 2.754 -2.500 -1.004; H 3.900 -1.376 -0.221; H 2.571 -1.147 -4.375; H 1.314 0.085 -4.096; H 1.102 -1.567 -3.454"}}, {"species": "TaCl4(OSiMe3)⁺", "spin": "doublet", "⟨S²⟩_in_ωB97M-V": 0.75, "starts_relaxed": {"by the learned potential": 27, "by DFT": 4}, "in_ωB97X-D3(BJ)": {"parts": [{"part": "Ta", "count": 1, "Hirshfeld_charge_e": 0.74, "Hirshfeld_spin": 0.01}, {"part": "Cl", "count": 1, "distances_Å": {"Ta–Cl": 2.227}, "Hirshfeld_charge_e": -0.01, "Hirshfeld_spin": 0.0}, {"part": "Cl", "count": 2, "distances_Å": {"Ta–Cl": 2.238}, "Hirshfeld_charge_e": -0.02, "Hirshfeld_spin": 0.0}, {"part": "Cl", "count": 1, "distances_Å": {"Ta–Cl": 2.688}, "Hirshfeld_charge_e": -0.01, "Hirshfeld_spin": 0.0}, {"part": "OSiMe3", "count": 1, "distances_Å": {"Ta–O": 1.847}, "Hirshfeld_charge_e": 0.31, "Hirshfeld_spin": 0.99}], "angles_degrees": {"Cl–Ta–Cl": [84, 100, 117, 171], "Cl–Ta–O": [73, 99, 117]}, "zero_point_energy_eV": 3.208, "atoms_Å": "Ta 0.000 0.000 0.000; Cl -0.345 2.158 0.432; Cl -0.936 -0.916 1.815; Cl 2.235 -0.023 -0.116; Cl 0.193 -2.540 -0.857; C 0.041 -1.666 -3.905; Si -0.999 -1.599 -2.399; C -2.633 -2.420 -2.303; C -2.578 0.505 -4.051; O -0.931 -0.121 -1.590; H 0.277 -2.719 -4.127; H -0.477 -1.236 -4.774; H 0.988 -1.128 -3.751; H -2.496 -3.502 -2.462; H -3.321 -2.041 -3.071; H -3.087 -2.273 -1.312; H -1.704 1.151 -4.170; H -2.919 -0.091 -4.902; H -3.273 0.706 -3.231"}}, {"species": "TaCl4(OSiMe3)⁻", "spin": "doublet", "⟨S²⟩_in_ωB97M-V": 0.75, "starts_relaxed": {"by the learned potential": 27, "by DFT": 3}, "in_ωB97X-D3(BJ)": {"parts": [{"part": "Ta", "count": 1, "Hirshfeld_charge_e": 0.5, "Hirshfeld_spin": 0.78}, {"part": "Cl", "count": 1, "distances_Å": {"Ta–Cl": 2.44}, "Hirshfeld_charge_e": -0.32, "Hirshfeld_spin": 0.06}, {"part": "Cl", "count": 1, "distances_Å": {"Ta–Cl": 2.417}, "Hirshfeld_charge_e": -0.35, "Hirshfeld_spin": 0.06}, {"part": "Cl", "count": 2, "distances_Å": {"Ta–Cl": 2.361}, "Hirshfeld_charge_e": -0.29, "Hirshfeld_spin": 0.05}, {"part": "OSiMe3", "count": 1, "distances_Å": {"Ta–O": 1.871}, "Hirshfeld_charge_e": -0.26, "Hirshfeld_spin": 0.01}], "angles_degrees": {"Cl–Ta–Cl": [88, 89, 121, 176], "Cl–Ta–O": [91, 93, 118, 121]}, "zero_point_energy_eV": 3.281, "atoms_Å": "Ta 0.000 0.000 0.000; Cl -0.885 1.571 -1.643; Cl 0.860 -1.431 1.747; Cl -2.055 0.131 1.155; Cl 1.748 1.526 0.421; C 2.013 -0.151 -3.304; Si 0.737 -1.450 -2.906; C 1.478 -3.160 -3.083; C -0.762 -1.291 -4.004; O 0.272 -1.291 -1.327; H 2.876 -0.235 -2.623; H 2.377 -0.255 -4.340; H 1.581 0.853 -3.178; H 1.812 -3.343 -4.118; H 0.738 -3.933 -2.817; H 2.344 -3.278 -2.413; H -0.487 -1.404 -5.066; H -1.226 -0.303 -3.859; H -1.509 -2.062 -3.756"}}], "notes_on_the_results": {"doubts": ["ωB97M-V lies 0.33 eV outside the other functionals' range for e⁻ + TaCl4(OSiMe3) → TaCl3(OSiMe3)⁻ + Cl, so the main value is unsure. In smaller compounds of transition metals where it did so, CCSD(T) usually lay towards the others.", "In ωB97M-V, TaCl3(OSiMe3)⁻ is a mixture of spins (⟨S²⟩ is 0.19, against 0.00 for a pure singlet), and no energy is corrected for that.", "The singlet of TaCl4⁻ lies too close to its triplet to be sure of its spin."]}, "run_times": ["ωB97X-D3(BJ) relaxations of a neutral species, with its vibrations, and its single points in four functionals and with spin–orbit coupling, and its ions at that structure, its Hartree–Fock orbitals and its dipole in small fields, in PySCF, 2 runs (18 to 19 atoms): 2,482 to 2,634 s each on 16 vCPUs (AMD EPYC, Intel Xeon).", "search over the ions' shapes, conformers and spins, with the learned potential OrbMol-v2, 4 runs (5 to 19 atoms): 27 to 112 s each on 4 vCPUs (AMD EPYC).", "ωB97X-D3(BJ) relaxations of a cation, with its vibrations, and its single points in four functionals and with spin–orbit coupling, in PySCF, 2 runs (18 to 19 atoms): 1,001 to 2,958 s each on 16 vCPUs (AMD EPYC, Intel Xeon).", "ωB97X-D3(BJ) relaxations of an anion, with its vibrations, and its single points in four functionals and with spin–orbit coupling, in PySCF, 2 runs (18 to 19 atoms): 3,441 to 3,615 s each on 16 vCPUs (AMD EPYC, Intel Xeon).", "ωB97X-D3(BJ) relaxations of a cation, with a single point in ωB97M-V, in PySCF (19 atoms): 351 s on 8 vCPUs (AMD EPYC).", "search over shapes, conformers and spins, with the learned potential OrbMol-v2 (18 atoms): 46 s on 4 vCPUs (AMD EPYC).", "ωB97X-D3(BJ) relaxations of a neutral species, with its vibrations, and its single points in four functionals and with spin–orbit coupling, and its ions at that structure, its Hartree–Fock orbitals and its dipole in small fields, in PySCF, 2 runs (1 to 14 atoms): 20 to 1,105 s each on 4 vCPUs (AMD EPYC).", "ωB97X-D3(BJ) relaxations of a cation, with its vibrations, and its single points in four functionals and with spin–orbit coupling, in PySCF, 2 runs (1 to 14 atoms): 14 to 470 s each on 4 vCPUs (AMD EPYC).", "ωB97X-D3(BJ) relaxations of an anion, with its vibrations, and its single points in four functionals and with spin–orbit coupling, in PySCF, 2 runs (1 to 14 atoms): 13 to 505 s each on 4 vCPUs (AMD EPYC).", "ωB97X-D3(BJ) relaxations of a neutral species, with its vibrations, and its single points in four functionals and with spin–orbit coupling, and its ions at that structure, its Hartree–Fock orbitals and its dipole in small fields, in PySCF (5 atoms): 790 s on 8 vCPUs (AMD EPYC).", "ωB97X-D3(BJ) relaxations of a cation, with its vibrations, and its single points in four functionals and with spin–orbit coupling, in PySCF (5 atoms): 286 s on 8 vCPUs (AMD EPYC).", "ωB97X-D3(BJ) relaxations of an anion, with its vibrations, and its single points in four functionals and with spin–orbit coupling, in PySCF (5 atoms): 1,325 s on 8 vCPUs (AMD EPYC)."]}